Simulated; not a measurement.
{"formula": "CaPd4Al8", "space_group": "I4/mmm", "property": "Bader charges", "method": {"name": "r²SCAN, with Bader's analysis of the density", "program": "our DFT code", "known_error": "In our tests on over 100 crystals, our DFT code's and VASP's mean charges of an element differed by 0.01 e in the median, and by about 0.3 e at most, in perchlorates, where our DFT code's match a calculation with all the electrons."}, "notes": ["Sites are numbered by element in the order of the structure's list, and are given only where an element's atoms differ by 0.05 e or more.", "A Bader charge is not an oxidation state: in a salt it's usually smaller, and in an alloy it also counts how the atoms share the space.", "Our own script averages the atoms' charges, and gives any maximum of the density on a bond between two like atoms of a non-metal or metalloid to those atoms.", "Electrons between the atoms, as in an electride, count as an atom's unless the density has a maximum there."], "values": {"mean_charges_e": {"Ca": 1.34, "Pd": -2.36, "Al": 1.01}, "charges_of_unlike_sites_e": {"Al1": 0.81, "Al2": 1.21}, "mean_basin_volumes_Å3": {"Ca": 13.3, "Pd": 25.7, "Al": 11.7}}, "structure": {"cell": {"a": 8.811, "c": 5.407}, "sites": [["Ca", "2a", 0, 0, 0], ["Pd", "8f", 0.25, 0.25, 0.25], ["Al", "8i", 0.3485, 0, 0], ["Al", "8j", 0.2762, 0.5, 0]], "relaxed_in": "r²SCAN", "starting_structure": "a calculated one from the Alexandria database"}, "ground_state": {"method": "r²SCAN", "program": "our DFT code", "energy_above_hull_meV_per_atom": 33, "magnetic_order": "none"}, "run_times": {"this_property": ["Our DFT code, r²SCAN single point with Bader charges (13 atoms, 500 k-points): 48 s on 4 vCPUs (AMD EPYC)."]}}